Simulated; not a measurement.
{"property": "formation energy and charge levels of a defect in a 2D semiconductor or insulator", "host": "monolayer WS₂ (2H)", "formula": "WS2", "defect": "W on a site of S", "symbol": "W_S", "series": ["Atoms on a site of S, in monolayer WS₂, with what is put in changing", "Monolayers with W on the site of an anion, with the host changing", "W_S in monolayer WS₂, with the biaxial strain changing"], "method": "Plane-wave PAW DFT in our DFT code, on a free-standing monolayer that repeats only in its plane, with no symmetry and no vibrations. r²SCAN+rVV10 made 101 rough relaxations in a cell of 48 sites at one k-point, from different sites, remade bonds, random moves and net spins, and from the lowest neutral shapes among 120 relaxations in the learned potential PET-MAD and in another. r²SCAN+rVV10 relaxed the lowest few at each charge in the main cell of 108 sites at Γ, and HSE06, which has no dispersion here, relaxed the lowest few of those, and each charge's shape at the next. r²SCAN+rVV10 also tried HSE06's lowest. rev-vdW-DF2 relaxed only r²SCAN+rVV10's lowest, or failing that HSE06's. Each of these three functionals has its own lattice, which is held. Forces were brought under 0.025 eV/Å. The charges from −2 to +2 were tried. The screened hybrid is a single point on HSE06's structure. It is r²SCAN with a share of exact exchange that follows the sheet's calculated screening, from 7% at short range to 100% at long range. Spin–orbit coupling is only in the values that name it, which are single points with any moment along the normal. Each listed charge's lowest state in the main cell was tested by our DFT code's search for lower electronic states. A charged cell is corrected to a lone defect by our own form of the dielectric-slab correction (after Komsa and others, Phys. Rev. X 4, 031044), with r²SCAN+rVV10's static polarisabilities and the far atoms' potentials. The large cell has 243 sites.", "lab_check_and_known_error": "This kind missed its lab check for levels, sites and ionisation energies, and passed it for the type of doping. The levels were measured by tunnelling in Mo and W dichalcogenides on substrates, while these sheets are free, and are themselves uncertain by 0.1 to 0.35 eV. With spin–orbit shifts added, HSE06's one-electron levels missed 21 measured depths by 0.30 eV on average (14% of the gap, against a mark of 10%), mostly by being shallower, and ordered 87% of clearly different pairs rightly. Its charge transition levels missed 12 by 0.29 eV (15%), the screened hybrid's by 0.27 (14%), and both ordered only 55% rightly. HSE06 had the measured type of doping in 24 of 26 cases, and the site, shape or spin in 10 of 14, some of them measured on thicker crystals, and two hosts' ionisation energies missed by 3% on average. Before doubtful measurements were set aside those were 25 of 29, 10 of 15 and, for three hosts, 6%. No formation energy was checked against a measurement. In r²SCAN+rVV10, and mostly in Mo and W dichalcogenides, a cell about twice as large moved formation energies and levels by 0.02 eV on average (under 1% of the mean energy or gap), though a shallow carrier's can move by 0.2. In that functional VASP repeated 49 formation energies to 0.02 eV on average (0.7% of their mean size), and 99 levels to under 0.01 eV (0.3% of the gap). In 59 cases from across this kind, a search with three times the starts found an HSE06 state that was over 0.1 eV lower (4% of a typical gap) at 10 of 195 charges, by up to 0.85 eV, though at none in a Mo or W dichalcogenide.", "definitions": "A defect counts as named while its guests stay near their sites and no other atom leaves its own by most of a bond. Other defects of the same atoms, such as swaps, weren't searched in full. Charge transition levels are thermodynamic, between the lowest shapes and spins found at each charge, and include the weakly screened energy of charging a sheet in vacuum. Of the band gaps, only the screened hybrid's and G₀W₀'s have that energy too, so a level just beyond another method's edge (a negative depth) can be inside a free sheet's gap. The screened hybrid's depths can be a few tenths of an eV too large, as its gap is mostly wider than G₀W₀'s and lacks spin–orbit coupling. A substrate or a dielectric would narrow the gap, and make donors and acceptors shallower. A carrier spreads over the cell if its mean weight on the outer half of the atoms is over 60% of that on all. A charge that is only such a carrier isn't counted, and a method that doesn't hold a charge has no value for its levels. A defect that is positive at mid-gap acts as a donor, and one that is negative as an acceptor, while a neutral one may still be a deep trap. There two charges are given where a level lies within 0.1 eV, and a neutral defect's spread carrier counts as given up. The screening length is 2π times the in-plane polarisability. One-electron levels are Kohn–Sham eigenvalues above that method's valence band, aligned by the far atoms with no charge correction. They're among the ten bands on either side of the last filled one, less those that spread over the cell. Without spin or spin–orbit coupling each holds two electrons. HSE06's solid reservoirs have r²SCAN+rVV10's cells, which are scaled to its own minimum unless they hold layers, chains or molecules. In a limit that is rich in one of the host's elements, the monolayer sets the other's, and no further compound is considered. A method in which the monolayer is unstable against its elements has no such limits. Heights count from the bent sheet, and nearest atoms are in Å from the defect's middle, with z along the normal. Moments are Hirshfeld's. A small v is a vacancy.", "notes": ["In HSE06 the level to the charge +2 lies well inside the valence band, and isn't listed.", "At the charge -2, HSE06 didn't hold a further electron at the defect."], "host_values": {"lattice_constants_Å": {"HSE06": [3.159], "r²SCAN+rVV10": [3.17], "rev-vdW-DF2": [3.173]}, "bonds_in_HSE06_Å": {"W–S": [2.4]}, "band_gap_eV": {"HSE06": 2.36, "screened hybrid": 2.93, "r²SCAN+rVV10": 1.97, "rev-vdW-DF2": 1.86, "r²SCAN+rVV10 with spin–orbit coupling": 1.71, "G₀W₀ from r²SCAN, on HSE06's structure": 2.7}, "valence_band_from_the_vacuum_eV": {"HSE06": -6.11, "screened hybrid": -6.43, "r²SCAN+rVV10": -5.95, "rev-vdW-DF2": -5.93, "r²SCAN+rVV10 with spin–orbit coupling": -5.72}, "static_screening_length_in_r²SCAN+rVV10_Å": 37.7, "formation_energy_eV_per_formula_unit": {"HSE06": -2.74, "r²SCAN+rVV10": -2.55, "rev-vdW-DF2": -2.49}}, "formation_energy_when_neutral_eV": {"from bcc W and α-S": {"HSE06": 6.81, "r²SCAN+rVV10": 6.94, "rev-vdW-DF2": 6.75, "r²SCAN+rVV10 in the large cell": 6.94}, "W-rich": {"HSE06": 5.44, "r²SCAN+rVV10": 5.67, "rev-vdW-DF2": 5.51}, "S-rich": {"HSE06": 9.56, "r²SCAN+rVV10": 9.49, "rev-vdW-DF2": 9.24}}, "charge_with_the_Fermi_level_at_mid_gap": {"HSE06": "0", "screened hybrid": "0", "r²SCAN+rVV10": "0", "rev-vdW-DF2": "0"}, "charges_stable_within_the_gap": {"HSE06": [1, 0, -1], "screened hybrid": [1, 0, -1]}, "charge_transition_levels": [{"transition": "(+1/0)", "from_the_vacuum_eV": {"HSE06": -5.3, "screened hybrid": -5.28, "r²SCAN+rVV10": -5.27, "rev-vdW-DF2": -5.33, "r²SCAN+rVV10 with spin–orbit coupling": -5.23, "r²SCAN+rVV10 in the large cell": -5.28}, "above_the_valence_band_eV": {"HSE06": 0.81, "screened hybrid": 1.15, "r²SCAN+rVV10": 0.68, "rev-vdW-DF2": 0.6, "r²SCAN+rVV10 with spin–orbit coupling": 0.5, "r²SCAN+rVV10 in the large cell": 0.67}, "below_the_conduction_band_eV": {"HSE06": 1.55, "screened hybrid": 1.78, "r²SCAN+rVV10": 1.29, "rev-vdW-DF2": 1.27, "r²SCAN+rVV10 with spin–orbit coupling": 1.22, "r²SCAN+rVV10 in the large cell": 1.3}}, {"transition": "(0/-1)", "from_the_vacuum_eV": {"HSE06": -4.15, "screened hybrid": -4.18, "r²SCAN+rVV10": -4.19, "rev-vdW-DF2": -4.21, "r²SCAN+rVV10 with spin–orbit coupling": -4.16, "r²SCAN+rVV10 in the large cell": -4.19}, "above_the_valence_band_eV": {"HSE06": 1.96, "screened hybrid": 2.25, "r²SCAN+rVV10": 1.76, "rev-vdW-DF2": 1.72, "r²SCAN+rVV10 with spin–orbit coupling": 1.56, "r²SCAN+rVV10 in the large cell": 1.76}, "below_the_conduction_band_eV": {"HSE06": 0.4, "screened hybrid": 0.68, "r²SCAN+rVV10": 0.21, "rev-vdW-DF2": 0.15, "r²SCAN+rVV10 with spin–orbit coupling": 0.15, "r²SCAN+rVV10 in the large cell": 0.21}}], "agreement_of_the_methods": "HSE06, r²SCAN+rVV10 and rev-vdW-DF2 agree on the sign of the formation energy from the elements, and span 0.19 eV, or 3% of the largest. HSE06, screened hybrid, r²SCAN+rVV10 and rev-vdW-DF2 agree on its charge at mid-gap. From the vacuum, the 4 functionals' (+1/0) levels span 0.06 eV, or 3% of HSE06's gap. From the vacuum, the 4 functionals' (0/-1) levels span 0.06 eV, or 3% of HSE06's gap.", "states": [{"charge": 1, "method": "HSE06", "net_spin_μB": 1, "structure": "One W lies 0.25 Å outwards and 0.58 Å sideways from a site of S, with 4 W at 2.54 (×2), 2.89 and 3.57 Å and 4 S at 2.55 (×2) and 3.12 (×2) Å.", "largest_moments_μB": ["W 0.91", "W 0.07"], "Bader_charges_e": ["W +0.61"], "one_electron_levels_in_the_gap_eV": {"HSE06": ["0.07: up, filled, 76% on W, 24% on S", "1.63: up, empty, 73% on W, 28% on S", "1.85: up, empty, 78% on W, 22% on S", "2.17: up, empty, 68% on W, 32% on S", "1.85: down, empty, 71% on W, 29% on S", "2.12: down, empty, 78% on W, 22% on S", "2.20: down, empty, 66% on W, 34% on S", "2.32: down, empty, 78% on W, 22% on S"], "r²SCAN+rVV10 with spin–orbit coupling": ["0.09: filled", "0.98: empty", "1.08: empty", "1.16: empty", "1.41: empty", "1.51 (×2): empty", "1.62: empty", "1.66: empty"]}, "charge_correction_eV": 0.84, "nearest_atoms": ["W 0.00 0.00 1.71", "W 1.97 1.14 -0.07", "W 0.49 -1.54 -0.25", "W -1.10 1.20 -0.25", "S -1.05 -2.31 1.50", "S -2.53 0.25 1.50", "S 2.03 -2.36 1.44", "S 2.02 2.95 1.51", "S -1.03 2.95 1.44", "S 3.56 0.28 1.51", "S 0.49 0.29 -1.78", "W -2.67 -1.54 -0.11"]}, {"charge": 0, "method": "HSE06", "net_spin_μB": 2, "structure": "One W lies 0.31 Å outwards and 0.24 Å sideways from a site of S, with 3 W at 2.54 and 2.70 (×2) Å and 4 S at 2.86 (×2) and 3.12 (×2) Å.", "largest_moments_μB": ["W 1.78", "W -0.10", "W -0.08", "W -0.08", "W 0.07", "W 0.06", "W 0.05"], "Bader_charges_e": ["W +0.49"], "one_electron_levels_in_the_gap_eV": {"HSE06": ["0.49: up, filled, 79% on W, 21% on S", "0.58: up, filled, 79% on W, 21% on S", "2.01: up, empty, 76% on W, 24% on S", "0.16: down, filled, 73% on W, 27% on S"], "r²SCAN+rVV10 with spin–orbit coupling": ["0.42: filled", "0.67: filled", "1.29: empty", "1.66: empty"]}, "nearest_atoms": ["W 0.00 0.00 1.78", "W 1.74 0.79 -0.12", "W 0.18 -1.91 -0.12", "W -1.37 0.79 -0.21", "S -2.84 -0.16 1.46", "S -1.29 2.53 1.46", "S 3.27 -0.12 1.50", "S 1.73 -2.78 1.50", "S 1.74 2.57 1.48", "S -1.36 -2.80 1.48", "S 0.21 -0.13 -1.73"]}, {"charge": -1, "method": "HSE06", "net_spin_μB": 3, "structure": "One W lies 0.37 Å outwards from a site of S, with 3 W at 2.68 Å and 6 S at 3.11 Å.", "largest_moments_μB": ["W 2.62", "W -0.12", "W -0.12", "W -0.12", "W 0.08", "W 0.08", "W 0.08"], "Bader_charges_e": ["W +0.38"], "one_electron_levels_in_the_gap_eV": {"HSE06": ["0.20 (×2): up, filled, 73% on W, 27% on S", "1.02 (×2): up, filled, 81% on W, 19% on S", "1.16: up, filled, 80% on W, 20% on S", "0.41 (×2): down, filled, 74% on W, 26% on S"], "r²SCAN+rVV10 with spin–orbit coupling": ["0.01: filled", "0.24: filled", "0.83: filled", "1.05: filled", "1.13: filled"]}, "charge_correction_eV": 0.73, "nearest_atoms": ["W 0.00 0.00 1.86", "W 0.00 -1.82 -0.11", "W -1.57 0.91 -0.11", "W 1.57 0.91 -0.11", "S 1.54 2.68 1.50", "S -1.55 -2.67 1.50", "S -1.54 2.68 1.50", "S -3.09 0.00 1.50", "S 1.55 -2.67 1.50", "S 3.09 0.00 1.50", "S 0.00 0.00 -1.66"]}], "lowest_neutral_shapes_of_the_search": [{"method": "r²SCAN+rVV10, roughly, in the small cell", "above_the_lowest_eV": 0.0, "net_spin_μB": 2, "structure": "One W lies 0.30 Å outwards and 0.26 Å sideways from a site of S, with 3 W at 2.52 and 2.70 (×2) Å and 4 S at 2.84, 2.88, 3.12 and 3.16 Å."}, {"method": "r²SCAN+rVV10, roughly, in the small cell", "above_the_lowest_eV": 0.33, "net_spin_μB": 0, "structure": "One W lies 1.10 Å sideways from a site of S, with 4 W at 2.34, 2.61, 3.09 and 3.21 Å and 3 S at 2.40, 2.55 and 2.57 Å. Of the host's atoms, these have drawn apart: S–W from 2.41 to 3.34 Å."}, {"method": "r²SCAN+rVV10, roughly, in the small cell", "above_the_lowest_eV": 0.47, "net_spin_μB": 0, "structure": "One W lies 0.33 Å outwards and 0.60 Å sideways from a site of S, with 3 W at 2.45 and 2.80 (×2) Å and 4 S at 2.48 (×2) and 3.20 (×2) Å."}], "run_times": ["r²SCAN+rVV10 single point in our DFT code (48 atoms): 13 s on 4 vCPUs (AMD EPYC).", "r²SCAN+rVV10 rough relaxations of the search, up to eight in turn, in our DFT code, 25 runs (48 atoms): 44 to 3,183 s each on 4 vCPUs (AMD EPYC).", "relaxations with a learned potential, and not DFT (48 atoms): 12 s on one shared H100.", "relaxations with the learned potential PET-MAD, and not DFT (48 atoms): 136 s on 16 vCPUs (AMD EPYC).", "r²SCAN+rVV10 single point in our DFT code, 6 runs (108 atoms): 21 to 59 s each on 16 vCPUs (AMD EPYC).", "r²SCAN+rVV10 relaxation in our DFT code, 12 runs (108 atoms): 37 to 159 s each on 16 vCPUs (AMD EPYC).", "HSE06 single point in our DFT code (108 atoms): 15 s on one H200.", "HSE06 relaxation in our DFT code, 11 runs (108 atoms): 106 to 428 s each on 16 vCPUs (AMD EPYC).", "HSE06 relaxation in our DFT code (108 atoms): 28 s on one H200.", "HSE06 search for a lower electronic state in our DFT code, 4 runs (108 atoms): 699 to 1,816 s each on 16 vCPUs (AMD EPYC).", "r²SCAN+rVV10 search for a lower electronic state in our DFT code, 4 runs (108 atoms): 114 to 181 s each on 16 vCPUs (AMD EPYC).", "screened hybrid single point in our DFT code (108 atoms): 20 s on one H200.", "screened hybrid single point with a search for a lower electronic state in our DFT code, 4 runs (108 atoms): 783 to 3,174 s each on 16 vCPUs (AMD EPYC).", "rev-vdW-DF2 single point in our DFT code (108 atoms): 19 s on 16 vCPUs (AMD EPYC).", "rev-vdW-DF2 relaxation with a search for a lower electronic state in our DFT code, 4 runs (108 atoms): 37 to 103 s each on 16 vCPUs (AMD EPYC).", "r²SCAN+rVV10 spin–orbit single point in our DFT code (108 atoms): 9 s on one H200.", "r²SCAN+rVV10 spin–orbit single point with a search for a lower electronic state in our DFT code, 4 runs (108 atoms): 111 to 524 s each on 32 vCPUs (AMD EPYC).", "r²SCAN+rVV10 single point in our DFT code (243 atoms): 12 s on one H100.", "r²SCAN+rVV10 relaxation in our DFT code, 4 runs (243 atoms): 83 to 210 s each on 32 vCPUs (AMD EPYC)."]}